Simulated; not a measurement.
{"formula": "RbAuGeS3", "space_group": "C2/m", "property": "electric field gradients and quadrupole couplings", "method": {"name": "r²SCAN+rVV10", "program": "dft", "known_error": "These runs use's own PAW data, which differ from the ground state's."}, "notes": ["The gradients are for atoms at rest. Vzz is the tensor's principal value of largest size. A coupling is the size of eQVzz/h, for the isotope's tabulated quadrupole moment Q (Stone, IAEA, INDC(NDS)-0833, 2021). A site's number counts its element's sites in the structure's order.", "Spin–orbit coupling is left out, which can move the gradients at and beside Au. In our tests it moved some heavy elements' by next to nothing, and Bi's in Bi₂Se₃ by over half.", "The remaining notes are on the crystal's structure and ground state.", "The gap in r²SCAN+rVV10 is typically 20 to 30% too narrow, by our tests."], "caution": "Some of these results are doubtful; see the notes after them.", "structure": {"cell": {"a": 12.872, "b": 7.139, "c": 7.715, "beta": 111.9}, "sites": [["Rb", "4i", 0.1542, 0, 0.7361], ["Au", "4g", 0, 0.2306, 0], ["Ge", "4i", 0.429, 0, 0.6163], ["S", "4i", 0.3832, 0, 0.3019], ["S", "8j", 0.127, 0.2353, 0.3029]], "relaxed_in": "r²SCAN+rVV10", "starting_structure": "a calculated one from the Alexandria database"}, "values": {"sites": {"Rb": {"Vzz_1e21_V_per_m2": 4.11, "asymmetry": 0.11, "isotope": "87Rb", "quadrupole_coupling_size_MHz": 13.3, "highest_NQR_line_MHz": 6.66}, "Au": {"Vzz_1e21_V_per_m2": -57.5, "asymmetry": 0.02, "Vzz_axis": "towards a neighbouring S", "isotope": "197Au", "quadrupole_coupling_size_MHz": 760, "highest_NQR_line_MHz": 380}, "Ge": {"Vzz_1e21_V_per_m2": 7.18, "asymmetry": 0.97, "isotope": "73Ge", "quadrupole_coupling_size_MHz": 34.0, "highest_NQR_line_MHz": 5.21}, "S1": {"Vzz_1e21_V_per_m2": -16.1, "asymmetry": 0.37, "isotope": "33S", "quadrupole_coupling_size_MHz": 27.1, "highest_NQR_line_MHz": 13.8}, "S2": {"Vzz_1e21_V_per_m2": -14.3, "asymmetry": 0.84, "isotope": "33S", "quadrupole_coupling_size_MHz": 23.9, "highest_NQR_line_MHz": 13.3}}}, "ground_state": {"method": "r²SCAN+rVV10", "program": "dft", "energy_above_hull_meV_per_atom": 7, "magnetic_order": "none"}, "notes_on_the_results": {"notes": ["By Löwdin's projections in the DFT code, Au's d orbitals hold 9.68 electrons, and dxy + dx²−y² − (dxz + dyz)/2 − dz² is +0.26, with z along the axis of Vzz. These counts move charge from anions to cations, so they compare only between sites with like neighbours, and to about 0.03 electron. A positive imbalance makes Vzz more positive, but uneven p orbitals, which aren't counted, often outweigh it.", "The gradient at Au is less sure than the known error says. Those of linear gold(I) were 11 to 38% too small, and those of square-planar gold(III) up to 1.9 mm/s off, most of all where the measured one is near zero.", "Where the asymmetry is near 1, Vzz's sign and axis say little."]}, "run_times": {"this_property": ["r²SCAN+rVV10 single point with electric field gradients (12 atoms, 120 k-points): 34 s on 4 vCPUs (Intel Xeon).", "r²SCAN+rVV10 single point (12 atoms, 120 k-points): 12 s on 16 vCPUs (Intel Xeon).", "Together these used 5.5 vCPU-minutes."]}}